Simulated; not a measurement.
{"formula": "K3V3O8", "space_group": "P-3m1", "property": "effective masses", "method": {"name": "r²SCAN+U without spin–orbit coupling or phonons, as the bare bands' conductivity masses, averaged over each edge's carriers at 300 K", "program": "The DFT code and BoltzTraP2 26.3.1"}, "notes": ["A carrier's mass is the harmonic mean over directions.", "The distance to the next band is the least at one k-point, among the states within 0.1 eV of the edge.", "The masses are averaged over magnetic domains.", "The moments are held in their order, which a real crystal may have lost at 300 K. Another order, even of nearly the same energy, can halve or double a heavy mass.", "Values are capped at 50 mₑ. A heavier mass is only rough, and the interpolation's noise can make it far too light.", "These masses can depend strongly on the U, and with the same U two codes differed by a quarter in one of our tests. Real carriers in such a crystal may hop as small polarons, which are left out.", "The remaining notes are on the crystal's structure and ground state.", "The measured crystal that matches it was made under high pressure, and may be only metastable at normal pressure.", "In our tests on oxides, the gap in r²SCAN with a U missed measured ones by 0.5 eV on average, and was about as often too wide as too narrow.", "r²SCAN+U can choose the wrong magnetic order, or give one to a crystal that really has none."], "caution": "Some of these results are doubtful; see the notes after them.", "structure": {"cell": {"a": 5.641, "c": 7.375}, "sites": [["K", "1a", 0, 0, 0], ["K", "2d", "1/3", "2/3", 0.3152], ["V", "1b", 0, 0, 0.5], ["V", "2d", "1/3", "2/3", 0.743], ["O", "2d", "1/3", "2/3", 0.9662], ["O", "6i", 0.1667, 0.8333, 0.6608]], "relaxed_in": "r²SCAN+U (U = 1 eV on V)", "starting_structure": "a measured one from the Crystallography Open Database"}, "values": {"electron_mass_mₑ": "over 50", "electron_masses_by_direction_mₑ": {"in the ab plane": 49, "along c": "over 50"}, "electron_density_of_states_mass_mₑ": 18, "effective_density_of_conduction_states_at_300_K_per_cm3": 1.9e+21, "distance_to_the_next_conduction_band_of_its_spin_eV": 0.57, "hole_mass_mₑ": 5.0, "hole_masses_by_direction_mₑ": {"in the ab plane": 3.3, "along c": "over 50"}, "hole_density_of_states_mass_mₑ": 9.2, "effective_density_of_valence_states_at_300_K_per_cm3": 7e+20, "distance_to_the_next_valence_band_of_its_spin_eV": 0.11}, "ground_state": {"method": "r²SCAN+U", "program": "dft", "energy_above_hull_meV_per_atom": 0, "magnetic_order": "antiferromagnetic"}, "notes_on_the_results": {"notes": ["Electrons: 48.7 mₑ in the ab plane and 170 along c, with a harmonic mean of 64. Their density-of-states mass, with all bands and valleys, is 18.1 mₑ. At the edge's own wavevector, the next band of its spin lies 0.77 eV higher. Among the states within 0.1 eV of the edge, that vertical distance falls to about 0.57 eV.", "Holes: 3.32 mₑ in the ab plane and 1100 along c, with a harmonic mean of 4.97. Their density-of-states mass, with all bands and valleys, is 9.22 mₑ. At the edge's own wavevector, the next band of its spin lies 0.23 eV lower. Among the states within 0.1 eV of the edge, that vertical distance falls to about 0.11 eV.", "The gap of these bands, 1.42 eV, is well under HSE06's, 2.83, but HSE06 can overstate the gaps of such compounds, so either may be the nearer.", "The magnetic cell is twice as large as the crystal's primitive cell. That folds the bands, so the next band can be the same one, brought from another wavevector."], "on_the_method": {"known_error": "We have no test on magnets or on bands as narrow as its electrons' and holes', whose masses depend strongly on the functional and the U, and whose real carriers often hop as small polarons."}}, "run_times": {"this_property": ["r²SCAN+U single point with band energies, 6 runs (28 atoms, 144 k-points, spin-polarised): from 24 s (bands at 1 k-point) to 1.7 min (bands at 279 k-points) on 16 vCPUs (AMD EPYC), summing to 7.3 min.", "BoltzTraP2, band interpolation and Boltzmann transport (28 atoms, 6 bands, 539 irreducible k-points): 4 s on 4 vCPUs (AMD EPYC).", "Together these used 2.0 vCPU-hours."]}}